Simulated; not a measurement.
{"formula": "Ba6As2ON", "space_group": "P2_1/c", "property": "Bader charges", "method": {"name": "r²SCAN+rVV10, with Bader's analysis of the density", "program": "our DFT code", "known_error": "In our tests on over 100 crystals, our DFT code's and VASP's mean charges of an element differed by 0.01 e in the median, and by about 0.3 e at most, in perchlorates, where our DFT code's match a calculation with all the electrons."}, "notes": ["A Bader charge is not an oxidation state: in a salt it's usually smaller, and in an alloy it also counts how the atoms share the space.", "Our own script averages the atoms' charges, and gives any maximum of the density on a bond between two like atoms of a non-metal or metalloid to those atoms.", "Electrons between the atoms, as in an electride, count as an atom's unless the density has a maximum there."], "structure": {"cell": {"a": 7.488, "b": 7.564, "c": 13.017, "beta": 125.18}, "sites": [["Ba", "4e", 0.1824, 0.0131, 0.2511], ["Ba", "4e", 0.2477, 0.7082, 0.037], ["Ba", "4e", 0.3275, 0.2103, 0.0349], ["As", "4e", 0.2603, 0.0395, 0.75], ["O", "2a", 0, 0, 0], ["N", "2d", 0.5, 0, 0.5]], "relaxed_in": "r²SCAN+rVV10", "starting_structure": "a calculated one from the Alexandria database"}, "values": {"mean_charges_e": {"Ba": 1.21, "As": -1.94, "O": -1.49, "N": -1.86}, "mean_basin_volumes_Å3": {"Ba": 28.9, "As": 46.3, "O": 16.4, "N": 18.7}}, "ground_state": {"method": "r²SCAN+rVV10", "program": "our DFT code", "energy_above_hull_meV_per_atom": 44, "magnetic_order": "none"}, "run_times": {"this_property": ["Our DFT code, r²SCAN+rVV10 single point with Bader charges (20 atoms, 150 k-points): 53 s on 16 vCPUs (Intel Xeon)."]}}